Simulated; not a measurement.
{"material": "Ho on ZnO(000-1)", "family": "contacts to zinc oxide and gallium oxide", "design": {"semiconductor": "ZnO", "face": "(000-1)", "contact": "Ho"}, "method": "Our DFT code. The contact is strained by up to 7% to fit the semiconductor's face, in up to eight orientations. For each, the learned potential PET-MAD searches where the two crystals end and how their outer atoms lie. Cells are ranked by its interface energy plus its energy for straining 1 nm of the contact. The lowest four, of those within 0.4 J/m² of the lowest, are relaxed in r²SCAN with PAW at 480 eV. Each alternates semiconductor and contact, with no vacuum and two interfaces, which are searched separately. Unless the face is polar, its barrier is the mean of the two. The electrostatic potential in the semiconductor's middle places the bulk's HSE06 band edges against r²SCAN's Fermi level, and the result is the mean over the cells. A cell's k-mesh is shifted to leave out the zone's centre and its other high-symmetry points, so that r²SCAN's narrow gap holds the Fermi level back less. VASP supplied the edges' small steps from the k-mesh to the true extrema, and the valence edge's rise by spin–orbit coupling.", "check_against_measurements": {"summary": "This method failed its comparison with measurements on such contacts. Against published electron barriers of 28 contacts on ZnO and β-Ga₂O₃, it was 0.57 eV off (root mean square), and 0.28 eV too low on average. The difference between two contacts was 0.75 eV off, which is worse than the 0.25 eV of predicting none, as it makes barriers vary with the metal far more than measured ones do. Compounds and interface energies are unchecked. That comparison came before the search was made to favour stoichiometric faces, and a rerun of most of its cases was still worse than predicting none. The calculated gaps of ZnO and β-Ga₂O₃ are only 2.50 and 4.19 eV, against a measured 3.35 (as quoted in Allen's thesis, University of Canterbury, 2008) and 4.88 (as quoted by Mock et al., Physical Review B 96, 245205, 2017), so hole barriers are probably too low. So these values are this method's, and aren't known to be a real contact's.", "properties": {}}, "known_limit": "Where our DFT code holds a lanthanide's 4f shell in the core, it uses pslibrary's PAW files with an added f projector. That projector was set by agreement with VASP, so a repeat in VASP isn't wholly independent.", "no_result": "1 of its 1 cells gave no result, as their electrons didn't reach self-consistency, their distances or energies were impossible, or their runs were lost.", "run_times": ["structure search with the learned potential PET-MAD (94 atoms): 470 s on 16 vCPUs (AMD EPYC).", "r²SCAN relaxation in our DFT code (94 atoms): 63 s on 16 vCPUs (AMD EPYC).", "r²SCAN single point in our DFT code (94 atoms): 442 s on 16 vCPUs (AMD EPYC)."]}